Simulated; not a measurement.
{"property": "XPS core-level shifts at a defect", "host": "α-quartz SiO₂", "formula": "SiO2", "space_group": "P3_221", "defect": "Al on a site of Si next to an interstitial K", "symbol": "Al_Si–K_i(0)", "charge": 0, "series": ["Core-level shifts of K in α-quartz SiO₂", "Core-level shifts of Al in α-quartz SiO₂", "Core-level shifts of the host's atoms around a guest on a site of Si next to an interstitial K in α-quartz SiO₂"], "method": "Every value is calculated by DFT, and not measured, in the plane-wave PAW program VASP 6.6.1. The cell has 144 sites, on a lattice from r²SCAN in our DFT code, with one mean-value k-point, a cutoff of 410 eV and the PAW files Al_GW, K_sv, O and Si_GW. The start is the lowest state of this charge in an earlier search of many sites, shapes and spins, in r²SCAN and HSE06. Its relaxation is in the meta-GGA r²SCAN, as a closed shell. That state's bonds, charges and core levels are used to choose at most three atoms, within 5.5 Å of the defect. On that structure, r²SCAN, the screened hybrid HSE06 and the GGA PBEsol give each one's binding energy as the difference of two total energies (ΔSCF), without and with a whole core hole. Its electron leaves the cell, the valence electrons relax, and the atoms and the other core electrons are held. The hole has no spin, and there is no spin–orbit coupling. Such an energy holds a constant of the PAW file, so only its shift is given, from a reference in the same supercell. Our own code aligns each cell with the perfect one by its far atoms' core levels, and takes out the potential of a charged defect's images, as Kumagai and Oba's point charges (Phys. Rev. B 89, 195205) in the crystal's calculated static permittivity. Bader charges are from critic2, with the smooth valence density summed in the whole density's basins, so they can differ from all-electron ones. The warm-ups start from neutral atoms' density, which in a charged cell draws a harmless warning from VASP's mixer (BRMIX).", "definitions": "A positive shift is to a higher binding energy. It's that between two peaks of one sample, with one Fermi level, in the limit of few defects. A defect that moves the Fermi level also moves all the peaks together, which isn't counted. A charged defect's own potential is counted, with no screening by free carriers or by a nearby defect of the other sign. The initial-state part is from the Kohn–Sham core level in the ground state, and the screening part is the rest, which is negative where the electrons screen the hole better than at the reference. The final state is the one that an SCF with a closed shell reached, and there are no satellites, widths or intensities. Few atoms lie beside a dilute defect, so a shift doesn't show that its peak could be seen. A small v is a vacancy.", "lab_check": "This method missed its lab check, whose mark was a mean miss of 25%. On 36 shifts of a host's atom with one or two known bonds changed, r²SCAN's mean miss was 0.63 eV, or 56% of the measured shifts' mean size (59% in HSE06 and 52% in PBEsol). Of the 34 that were measured at 0.3 eV or more, it gave 33 the right sign and 1 almost no shift, but it gave the smaller shift of Si–H in silicon the wrong sign. All are lines of O, C, Si, Ge or As, so no metal's line was checked, and none was measured at a lone defect in a bulk crystal. They are of the same bond at a surface, at an interface or in a film, where its strain, screening and charge differ. Our shift was too large in 13 of the 14 where our defect was charged (mostly O–H), and too small in 15 of the 22 where it was neutral. On 6 shifts between two forms of a guest, mostly in heavily doped or implanted samples, r²SCAN's mean miss was 2.55 eV (89%), with every sign right. Most of that miss is from two shifts in SiO₂ between forms of opposite charge, which it made about 2.5 times too large.", "known_error": "In our tests in r²SCAN, a cell about twice as large moved 35 shifts at 16 charged defects by a mean 0.02 eV (1.5% of their mean size) and at most 0.08, and 12 shifts at 6 neutral ones by a mean 0.04 eV (6%) and at most 0.15, at a deep defect in silicon. A cutoff of 600 eV with harder PAW files for the light elements moved 20 shifts by a mean 0.01 eV (0.7%). Like atoms' core levels in the perfect cells differ by up to 0.04 eV, and mostly by under 0.01, so a shift of under 0.1 eV means little. Searching 61 defects again, with three times the random moves, found a lower state at 7 of their 183 stable charges (4%).", "notes": ["In our tests on a few gas molecules, the frozen core of this PAW file for Al put two Al 2p shifts a mean 0.15 eV (12%) off all-electron ΔSCF's in PySCF."], "lines": [{"line": "K 2p", "atom": "K1", "which": "the defect's own K", "neighbours_in_r²SCAN": "8 O at 2.38 to 3.01 Å, 1 Al at 2.94 Å and 1 Si at 2.97 Å", "Bader_charge_in_r²SCAN_e": 0.83, "against": "the line of K_i(+1) in the same crystal", "shift_eV": {"r²SCAN": -1.06, "HSE06": -1.07, "PBEsol": -1.05}, "agreement_between_methods": "The three methods agree on the sign. They span 0.02 eV, or 2% of their mean size.", "parts_in_r²SCAN_eV": {"initial_state": -1.05, "screening": -0.01}, "alignment_and_images_included_in_r²SCAN_eV": -0.75, "reference_sites_in_r²SCAN": [{"neighbours": "8 O at 2.41 to 3.06 Å and 4 Si at 2.96 to 3.08 Å", "Bader_charge_e": 0.84}]}, {"line": "Al 2p", "atom": "Al2", "which": "the defect's own Al", "neighbours_in_r²SCAN": "4 O at 1.70 to 1.77 Å", "Bader_charge_in_r²SCAN_e": 2.5, "against": "the line of Al_Si(-1) in the same crystal", "shift_eV": {"r²SCAN": 1.25, "HSE06": 1.27, "PBEsol": 1.23}, "agreement_between_methods": "The three methods agree on the sign. They span 0.04 eV, or 3% of their mean size.", "parts_in_r²SCAN_eV": {"initial_state": 1.26, "screening": -0.01}, "alignment_and_images_included_in_r²SCAN_eV": 0.81, "reference_sites_in_r²SCAN": [{"neighbours": "4 O at 1.73 Å", "Bader_charge_e": 2.49}]}, {"line": "O 1s", "atom": "O5", "which": "the O whose bonds the defect changes most, or one of several such, which is on or near a site of its own, 1.8 Å from the nearest part of the defect", "neighbours_in_r²SCAN": "1 Si at 1.58 Å, 1 Al at 1.76 Å and 1 K at 2.38 Å", "Bader_charge_in_r²SCAN_e": -1.62, "against": "the line of O in the perfect crystal", "shift_eV": {"r²SCAN": -1.18, "HSE06": -1.18, "PBEsol": -1.11}, "agreement_between_methods": "The three methods agree on the sign. They span 0.07 eV, or 6% of their mean size.", "parts_in_r²SCAN_eV": {"initial_state": -1.03, "screening": -0.15}, "alignment_and_images_included_in_r²SCAN_eV": 0.06, "reference_sites_in_r²SCAN": [{"neighbours": "2 Si at 1.61 to 1.62 Å", "Bader_charge_e": -1.62}]}], "structure_in_r²SCAN": {"shape": "One K lies between the sites, with 8 O at 2.38 to 3.01 Å, 1 Al at 2.94 Å and 1 Si at 2.97 Å. One Al lies 0.51 Å from a 4-fold site of Si, with 4 O at 1.70 to 1.77 Å. Those two atoms are 2.94 Å apart.", "largest_force_eV_per_Å": 0.02, "triplet_above_the_closed_shell_at_this_structure_and_k_point_eV": 6.69, "nearest_and_most_shifted_atoms": {"columns": "atom, x, y and z (Å from the defect's middle), Bader charge (e), and initial-state shift (eV; Al 2p, K 2p, O 1s and Si 2p) from its own site in the perfect crystal, or for one of the defect's own atoms from its reference", "rows": ["K1 -0.950 -1.021 -0.467 +0.83 -1.05", "Al2 0.951 1.021 0.467 +2.50 +1.26", "O3 2.404 1.345 1.286 -1.61 -1.36", "O4 0.196 2.306 -0.379 -1.62 -1.23", "O5 1.297 -0.260 -0.689 -1.62 -1.03", "O6 -0.282 0.380 1.558 -1.61 -0.97", "O7 -2.808 -2.599 -0.411 -1.63 +0.50", "O8 -2.606 -0.964 -2.489 -1.62 +0.51", "O9 -0.626 -3.392 0.886 -1.62 +0.45", "O10 0.856 -2.605 -1.886 -1.63 +0.19", "O11 -2.785 0.823 0.918 -1.62 +0.06", "Si12 -3.661 -1.697 -1.474 +3.23 +0.51", "Si13 3.235 0.461 2.308 +3.22 -0.65", "O14 -1.804 1.457 -1.949 -1.62 +0.07", "Si15 1.985 -1.514 -1.372 +3.22 -0.44", "Si16 -1.756 0.482 2.150 +3.22 -0.29"]}, "references": {"Al_Si(-1)": "One Al lies on a 4-fold site of Si, with 4 O at 1.73 Å.", "K_i(+1)": "One K lies between the sites, with 8 O at 2.41 to 3.06 Å and 4 Si at 2.96 to 3.08 Å."}, "primitive_cell_Å": ["4.9192 0.0000 0.0000", "-2.4596 4.2602 0.0000", "0.0000 0.0000 5.4160"], "supercell_matrix": [[-2, 1, 0], [-2, -3, 0], [2, 1, 2]], "nearest_image_Å": 13}, "run_times": ["r²SCAN relaxation in VASP, with core levels and a triplet's single point, 2 runs (145 atoms): 683 to 818 s each on 16 vCPUs (AMD EPYC, Intel Xeon).", "r²SCAN relaxation of the perfect cell in VASP, with core levels and Bader charges (144 atoms): 271 s on 16 vCPUs (Intel Xeon).", "r²SCAN relaxation in VASP, with core levels, a triplet's single point and Bader charges (144 atoms): 1,072 s on 16 vCPUs (AMD EPYC).", "r²SCAN single point in VASP, and its Bader charges in critic2, 4 runs (144 to 145 atoms): 175 to 222 s each on 16 vCPUs (AMD EPYC, Intel Xeon).", "r²SCAN single points without a core hole and with each, in VASP, from a semilocal warm-up, 4 runs (144 to 145 atoms): 248 to 1,079 s each on 16 vCPUs (AMD EPYC, Intel Xeon).", "HSE06 single point without a core hole, in VASP, from a semilocal warm-up, 4 runs (144 to 145 atoms): 575 to 873 s each on 16 vCPUs (AMD EPYC, Intel Xeon).", "HSE06 single point with a core hole, in VASP, from a semilocal warm-up, 6 runs (144 to 145 atoms): 652 to 1,044 s each on 16 vCPUs (AMD EPYC).", "PBEsol single points without a core hole and with each, in VASP, from a semilocal warm-up, 4 runs (144 to 145 atoms): 157 to 795 s each on 16 vCPUs (AMD EPYC, Intel Xeon).", "PBEsol single point without a core hole, in VASP, from a semilocal warm-up (144 atoms): 74 s on 16 vCPUs (Intel Xeon)."]}